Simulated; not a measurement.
{"formula": "C12H8N6O2S", "space_group": "C2/c", "property": "orbital make-up of the electronic states", "method": {"name": "r²SCAN+rVV10, with Löwdin's projections of the states", "program": "our DFT code", "known_error": "In our tests on 61 crystals, our DFT code and VASP agreed within 0.05 eV on a centre and 1 point on a share nine times in ten, but another choice of orbitals often changes a share by 10 to 60% of itself, and typically moves a centre by 0.1 eV, or by 0.3 for an early metal's d and 0.7 for a metal's p."}, "notes": ["Our DFT code projects the states on free atoms' orbitals, made orthogonal by Löwdin's method, and our own script averages over energy, so counts and shares are approximate.", "A shell's centre is the mean energy of the middle 80% of its filled states, over all its element's atoms, and its marks are the means around their 10% and 90% points. Its count includes its share of the bonds, so a formally empty shell has one too.", "Energies are from the valence-band top, and states are counted down to −12 eV. A shell may have gaps between its marks, so its centre is a mean and needn't be a level. Weight in a distant band can pull a mark far out, and the centre too.", "The shares of the highest filled and the lowest empty state are means over any states that are degenerate with them. Those within 0.3 eV can differ, since a flatter band nearby can outweigh that state.", "The rest of the states lies in shells that aren't named, such as most elements' outer s, or in no orbital, as between the atoms.", "The remaining notes are on the crystal's structure and ground state.", "In a crystal of molecules, the gap in r²SCAN+rVV10 was typically 35 to 45% narrower than by G₀W₀ in our tests."], "caution": "Some of these results are doubtful; see the notes after them.", "structure": {"cell": {"a": 20.308, "b": 5.214, "c": 14.639, "beta": 130.6}, "sites": [["C", "8f", 0.0792, 0.2349, 0.1405], ["C", "8f", 0.1041, 0.2266, 0.2541], ["C", "8f", 0.1149, 0.0484, 0.1168], ["C", "8f", 0.1623, 0.0429, 0.3404], ["C", "8f", 0.1734, 0.1364, 0.7026], ["C", "8f", 0.1988, 0.1423, 0.8162], ["H", "8f", 0.034, 0.3759, 0.0742], ["H", "8f", 0.0971, 0.0456, 0.0294], ["H", "8f", 0.199, 0.2768, 0.6782], ["H", "8f", 0.2442, 0.2829, 0.8836], ["O", "8f", 0.0125, 0.3039, 0.8459], ["N", "8f", 0.0837, 0.3705, 0.3118], ["N", "8f", 0.1254, 0.2678, 0.4264], ["N", "8f", 0.1719, 0.0807, 0.4419], ["S", "4e", 0, 0.5695, 0.25]], "relaxed_in": "r²SCAN+rVV10", "starting_structure": "a measured one from the Crystallography Open Database"}, "values": {"filled_shells": {"C 2p": {"electrons_per_atom": 2.8, "centre_eV": -4.39, "lower_mark_eV": -9.4, "upper_mark_eV": -0.5}, "H 1s": {"electrons_per_atom": 0.7, "centre_eV": -5.28, "lower_mark_eV": -9.6, "upper_mark_eV": -2.7}, "O 2p": {"electrons_per_atom": 4.7, "centre_eV": -4.17, "lower_mark_eV": -7.3, "upper_mark_eV": -2.7}, "N 2p": {"electrons_per_atom": 3.1, "centre_eV": -4.55, "lower_mark_eV": -10.3, "upper_mark_eV": -0.9}, "S 3p": {"electrons_per_atom": 1.4, "centre_eV": -8.13, "lower_mark_eV": -11.4, "upper_mark_eV": -4.5}}, "shares_within_0.3_eV_of_the_valence_band_top_percent": {"C 2p": 79, "N 2p": 20, "O 2p": 1, "the rest": 1}, "shares_within_0.3_eV_of_the_conduction_band_bottom_percent": {"N 2p": 59, "C 2p": 32, "S 3p": 3, "O 2p": 1, "the rest": 5}, "shares_of_the_highest_filled_state_percent": {"C 2p": 78, "N 2p": 20, "O 2p": 1, "the rest": 1}, "shares_of_the_lowest_empty_state_percent": {"N 2p": 58, "C 2p": 36, "S 3p": 1, "O 2p": 1, "the rest": 4}}, "ground_state": {"method": "r²SCAN+rVV10", "program": "our DFT code", "energy_above_hull_meV_per_atom": 352, "magnetic_order": "none"}, "notes_on_the_results": {"notes": ["What a shell has below the lowest energy that is counted, as in the 2s bands of N, O and F, is left out, so its count can be short. That limit may run through a band here, so the marks and centres of N 2p and S 3p may depend on it."]}, "run_times": {"this_property": ["Our DFT code, r²SCAN+rVV10 single point with density of states (58 atoms, 5×5×5 k-mesh, 11×11×11 k-mesh for the density of states): 11 min on 16 vCPUs (AMD EPYC)."]}}